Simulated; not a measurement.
{"material": "P6₃/mcm Hf₅Al₃N(10-10) on Fm-3m NdS(100)", "family": "joints between two conductors", "design": {"substrate": "NdS", "film": "Hf5Al3N", "fit": 1}, "method": "One abrupt interface between two stoichiometric slabs in vacuum, at 0 K, with the film strained to the substrate. Indices are on the axes of each space group's standard setting. Each crystal was relaxed beforehand in r²SCAN+rVV10 in VASP. The learned potential PET-MAD ranked its faces and endings, and with D3 chose the arrangement, and but for magnetic metals and some other magnets set the film's thinning and inner displacements and each slab's far face, which DFT holds as they are. r²SCAN+rVV10 in our DFT code (PAW, 480 eV, dipole correction) relaxed up to 6 Å on each side of the interface, and the same atoms of each slab alone, for up to three pairs of endings. The values are those of the pair with the highest work of separation less the cost of its two cuts, which is the potential's less what the bare slabs gain in DFT.", "check_against_measurements": {"summary": "The works were compared with published values for 30 pairs. The 6 pairs of solid elements, whose values rest on estimated surface energies, were 0.27 J/m² off (root mean square), but the 24 of a metal on a carbide, nitride or boride, mostly measured as liquid drops and then raised by 28% (the median by which the solid metals' calculated surface energies exceed their liquids' measured surface tensions), were 1.3 J/m² too high on average, and their differences hardly beat predicting none (1.15 against 1.26 J/m²). The work functions of 41 faces, nearly all of elements, were 0.31 eV off, and 0.11 eV too low on average. Works between other compounds, and the distance, are unchecked. About a fifth of the library was added after this comparison: most of its magnets, ordered alloys and semimetals, every crystal of over 24 atoms, and those with Pr, Nd or a noble gas.", "properties": {"work of separation": {"bar": "missed, with an error in a change of 1.18 J/m², against a bar of 0.45 and 1.44 for predicting no change", "least_change_taken_as_resolved": "1.45 J/m²"}, "contact potential": {"bar": "missed, with an error in a change of 0.41 eV, against a bar of 0.30 and 0.82 for predicting no change", "least_change_taken_as_resolved": "0.45 eV"}}}, "warnings": ["The 4f electrons of Nd are held in the core, as for a trivalent atom, by pslibrary's PAW files with an added f projector that was set by agreement with VASP.", "Nothing tests how far the two crystals would react in time, or whether this interface could be grown. Other faces, endings or oxygen contents can give very different values."], "substrate": {"formula": "NdS", "space_group": "Fm-3m", "lattice_lengths_A": [5.735, 5.735, 5.735], "face": "(100)", "cells_in_the_ending": 1, "outer_planes_before_relaxing": "NdS, NdS at 2.9 Å", "on_the_relaxed_bare_face": "each element's outermost atom lies at a depth of 0.0 Å for S and 0.3 Å for Nd", "bare_work_function_eV": 2.4}, "film": {"formula": "Hf5Al3N", "space_group": "P6_3/mcm", "lattice_lengths_A": [8.031, 8.031, 5.629], "face": "(10-10)", "cells_in_the_ending": 1, "outer_planes_before_relaxing": "Al₂, Hf₂ at 0.5 Å, Hf₂ at 1.2 Å, Hf₂Al₂N₂ at 2.8 Å", "on_the_relaxed_bare_face": "each element's outermost atom lies at a depth of 0.0 Å for Al, 0.5 Å for Hf and 2.9 Å for N", "note": "The lattice lengths are the unstrained crystal's, and the bare levels the strained film's.", "bare_work_function_eV": 4.66}, "fit": "3 cells of Hf₅Al₃N(10-10) on 8 of NdS(100), with [1-210] along [011], in 131.6 Å² and 188 atoms; the film is strained by +1.0% and −3.9% in the plane and +1.4% along its normal", "values": {"work_of_separation_J_per_m2": 1.48, "shortest_distance_across_A": 2.76, "contact_potential_eV": 2.26}, "standard_errors": {}, "definitions": {"work_of_separation_J_per_m2": "The energy to part the interface into two relaxed slabs, with the film still strained.", "shortest_distance_across_A": "The shortest distance between an atom of the substrate and one of the film.", "contact_potential_eV": "The film's work function less the substrate's, on the bare faces that join."}, "search": ["the learned potential PET-MAD, with D3's dispersion, relaxed 32 placings, and has a work of separation of 1.64 J/m² for this one", "NdS ends, before relaxing and in one cell of its face, in NdS, NdS at 2.9 Å", "Hf₅Al₃N ends, before relaxing and in one cell of its face, in Al₂, Hf₂ at 0.5 Å, Hf₂ at 1.2 Å, Hf₂Al₂N₂ at 2.8 Å", "the potential has no spin, and was given La in place of Nd"], "other_endings": [], "bonding": "shortest distance across 2.76 Å (Hf–S, the film's atom first); contacts within 1.17 times their covalent radii and 0.7 Å of both atoms' shortest: Hf–S 3.0 per nm² at 2.76 Å, Al–Nd 7.6 per nm² at 3.01–3.54 Å, Hf–Nd 3.0 per nm² at 3.72–3.79 Å", "structure": {"cell_A": [[8.111, 0.0, 0.0], [0.0, 16.222, 0.0], [0.0, 0.0, 40.96]], "symbols": "Nd S Nd S Nd S Nd S Nd S Nd S Nd S Nd S Nd S Nd S Nd S Nd S Nd S Nd S Nd S Nd S Nd S Nd S Nd S Nd S Nd S Nd S Nd S Nd S Nd S Nd S Nd S Nd S Nd S Nd S Nd S Nd S Nd S Nd S Nd S Nd S Nd S Nd S Nd S Nd S Al Al Hf Hf Hf Hf Hf Hf Al Al N N Hf Hf Hf Hf Al Al Al Al Hf Hf Hf Hf Hf Hf Al Al N N Hf Hf Hf Hf Al Al Al Al Hf Hf Hf Hf Hf Hf Al Al N N Hf Hf Hf Hf Al Al Al Al Hf Hf Hf Hf Hf Hf Al Al N N Hf Hf Hf Hf Al Al Al Al Hf Hf Hf Hf Hf Hf Al Al N N Hf Hf Hf Hf Al Al Al Al Hf Hf Hf Hf Hf Hf Al Al N N Hf Hf Hf Hf Al Al", "substrate_atoms": 80, "positions_from_the_learned_potential_A": [[8.11, 0.01, 6.96], [2.03, 2.04, 6.7], [2.03, 2.03, 9.77], [8.11, 0.01, 9.79], [0.0, 0.0, 12.73], [2.03, 2.03, 12.73], [2.04, 2.03, 15.64], [8.1, 4.04, 15.77], [8.11, 16.22, 18.56], [2.03, 2.09, 18.46], [8.11, 4.06, 6.96], [2.03, 6.09, 6.7], [2.03, 6.09, 9.77], [8.11, 4.06, 9.79], [-0.0, 4.06, 12.73], [2.03, 6.08, 12.73], [2.02, 6.07, 15.64], [0.01, 8.11, 15.76], [8.07, 4.0, 18.95], [2.03, 6.01, 18.46], [8.11, 8.12, 6.96], [2.03, 10.15, 6.7], [2.03, 10.14, 9.77], [8.11, 8.12, 9.79], [-0.0, 8.11, 12.73], [2.03, 10.14, 12.73], [2.02, 10.15, 15.64], [8.1, 12.18, 15.76], [0.21, 8.1, 19.22], [2.03, 10.2, 18.46], [8.11, 12.17, 6.96], [2.03, 14.2, 6.7], [2.03, 14.2, 9.77], [8.11, 12.17, 9.79], [-0.0, 12.17, 12.73], [2.03, 14.19, 12.73], [2.04, 14.18, 15.64], [8.1, 16.22, 15.64], [8.07, 12.21, 18.95], [2.03, 14.12, 18.46], [4.06, 0.01, 6.96], [6.08, 2.04, 6.7], [6.08, 2.03, 9.77], [4.06, 0.01, 9.79], [4.06, -0.0, 12.73], [6.08, 2.03, 12.73], [6.07, 2.02, 15.75], [4.07, 4.06, 15.77], [3.85, 16.22, 19.22], [6.03, 1.93, 18.74], [4.06, 4.06, 6.96], [6.08, 6.09, 6.7], [6.08, 6.09, 9.77], [4.06, 4.06, 9.79], [4.06, 4.06, 12.73], [6.08, 6.08, 12.73], [6.1, 6.08, 15.75], [4.06, 8.11, 15.64], [4.11, 4.1, 18.94], [6.14, 6.17, 18.74], [4.06, 8.12, 6.96], [6.08, 10.15, 6.7], [6.08, 10.14, 9.77], [4.06, 8.12, 9.79], [4.06, 8.11, 12.73], [6.08, 10.14, 12.73], [6.1, 10.13, 15.75], [4.07, 12.15, 15.76], [4.07, 8.11, 18.56], [6.14, 10.04, 18.75], [4.06, 12.17, 6.96], [6.08, 14.2, 6.7], [6.08, 14.2, 9.77], [4.06, 12.17, 9.79], [4.06, 12.17, 12.73], [6.08, 14.19, 12.73], [6.07, 14.19, 15.75], [4.05, 16.22, 15.76], [4.11, 12.11, 18.94], [6.03, 14.28, 18.74], [7.63, 2.71, 34.26], [4.54, 16.22, 34.26], [2.04, 14.86, 33.73], [2.03, 1.34, 33.75], [7.01, 16.22, 32.88], [5.16, 2.7, 32.88], [7.92, 2.7, 31.35], [4.25, 16.21, 31.35], [2.81, 2.68, 31.37], [1.26, 16.22, 31.37], [6.09, 14.86, 31.32], [6.09, 1.35, 31.32], [5.17, 2.69, 29.74], [7.01, 16.22, 29.74], [2.03, 14.86, 29.01], [2.03, 1.34, 28.99], [4.46, 16.21, 28.52], [7.71, 2.7, 28.51], [3.66, 2.7, 27.13], [0.41, 16.2, 27.13], [6.09, 14.86, 26.64], [6.09, 1.34, 26.65], [3.02, 16.22, 25.93], [1.11, 2.68, 25.92], [3.89, 2.7, 24.35], [0.27, 16.21, 24.34], [6.87, 2.51, 24.27], [5.44, 16.21, 24.11], [2.06, 14.86, 24.38], [2.06, 1.35, 24.38], [1.1, 2.72, 22.78], [2.99, 16.22, 22.83], [6.2, 14.8, 21.5], [6.19, 1.41, 21.5], [0.56, 16.21, 21.54], [3.64, 2.59, 21.58], [7.63, 8.12, 34.26], [4.54, 5.41, 34.26], [2.04, 4.04, 33.73], [2.03, 6.75, 33.75], [7.01, 5.41, 32.88], [5.16, 8.11, 32.88], [7.92, 8.11, 31.35], [4.25, 5.4, 31.35], [2.81, 8.09, 31.37], [1.26, 5.4, 31.37], [6.09, 4.05, 31.32], [6.09, 6.75, 31.32], [5.17, 8.1, 29.74], [7.01, 5.4, 29.74], [2.03, 4.05, 29.01], [2.03, 6.75, 28.99], [4.46, 5.39, 28.52], [7.71, 8.11, 28.51], [3.66, 8.11, 27.13], [0.41, 5.39, 27.13], [6.09, 4.05, 26.64], [6.09, 6.75, 26.65], [2.95, 5.41, 25.92], [1.05, 8.1, 25.93], [3.79, 8.11, 24.34], [0.17, 5.39, 24.35], [6.74, 8.1, 24.11], [5.3, 5.58, 24.27], [2.03, 4.05, 24.35], [2.0, 6.75, 24.37], [1.08, 8.1, 22.83], [2.97, 5.38, 22.78], [6.09, 4.05, 22.16], [5.98, 6.68, 21.5], [0.42, 5.52, 21.58], [3.5, 8.11, 21.54], [7.63, 13.52, 34.26], [4.54, 10.81, 34.26], [2.04, 9.45, 33.73], [2.03, 12.16, 33.75], [7.01, 10.81, 32.88], [5.16, 13.51, 32.88], [7.92, 13.51, 31.35], [4.25, 10.8, 31.35], [2.81, 13.5, 31.37], [1.26, 10.81, 31.37], [6.09, 9.46, 31.32], [6.09, 12.16, 31.32], [5.17, 13.51, 29.74], [7.01, 10.81, 29.74], [2.03, 9.45, 29.01], [2.03, 12.16, 28.99], [4.46, 10.8, 28.52], [7.71, 13.52, 28.51], [3.66, 13.52, 27.13], [0.41, 10.8, 27.13], [6.09, 9.45, 26.64], [6.09, 12.16, 26.65], [2.95, 10.8, 25.92], [1.11, 13.52, 25.92], [3.89, 13.51, 24.35], [0.17, 10.81, 24.35], [6.87, 13.67, 24.27], [5.3, 10.64, 24.27], [2.0, 9.46, 24.38], [2.03, 12.16, 24.35], [1.1, 13.49, 22.78], [2.97, 10.83, 22.78], [5.99, 9.52, 21.51], [6.08, 12.16, 22.14], [0.43, 10.7, 21.58], [3.64, 13.64, 21.58]], "relaxed_positions_A": [[8.11, 0.01, 6.96], [2.03, 2.04, 6.7], [2.03, 2.03, 9.77], [8.11, 0.01, 9.79], [0.0, 0.0, 12.73], [2.03, 2.03, 12.73], [2.03, 2.04, 15.56], [8.1, 4.05, 15.65], [8.11, 16.22, 18.34], [2.01, 2.07, 18.37], [8.11, 4.06, 6.96], [2.03, 6.09, 6.7], [2.03, 6.09, 9.77], [8.11, 4.06, 9.79], [0.0, 4.06, 12.73], [2.03, 6.08, 12.73], [2.03, 6.07, 15.56], [0.01, 8.11, 15.71], [8.06, 4.04, 18.62], [2.04, 6.03, 18.37], [8.11, 8.12, 6.96], [2.03, 10.15, 6.7], [2.03, 10.14, 9.77], [8.11, 8.12, 9.79], [0.0, 8.11, 12.73], [2.03, 10.14, 12.73], [2.03, 10.15, 15.56], [8.1, 12.17, 15.65], [0.19, 8.11, 18.96], [2.04, 10.18, 18.37], [8.11, 12.17, 6.96], [2.03, 14.2, 6.7], [2.03, 14.2, 9.77], [8.11, 12.17, 9.79], [0.0, 12.17, 12.73], [2.03, 14.19, 12.73], [2.03, 14.18, 15.56], [8.12, 16.22, 15.53], [8.06, 12.18, 18.62], [2.01, 14.14, 18.37], [4.06, 0.01, 6.96], [6.08, 2.04, 6.7], [6.08, 2.03, 9.77], [4.06, 0.01, 9.79], [4.06, 0.0, 12.73], [6.08, 2.03, 12.73], [6.08, 2.02, 15.64], [4.07, 4.06, 15.65], [3.87, 16.22, 18.96], [6.06, 1.94, 18.55], [4.06, 4.06, 6.96], [6.08, 6.09, 6.7], [6.08, 6.09, 9.77], [4.06, 4.06, 9.79], [4.06, 4.06, 12.73], [6.08, 6.08, 12.73], [6.09, 6.08, 15.64], [4.05, 8.11, 15.53], [4.11, 4.06, 18.63], [6.11, 6.17, 18.55], [4.06, 8.12, 6.96], [6.08, 10.15, 6.7], [6.08, 10.14, 9.77], [4.06, 8.12, 9.79], [4.06, 8.11, 12.73], [6.08, 10.14, 12.73], [6.09, 10.13, 15.64], [4.07, 12.16, 15.65], [4.06, 8.11, 18.34], [6.11, 10.05, 18.55], [4.06, 12.17, 6.96], [6.08, 14.2, 6.7], [6.08, 14.2, 9.77], [4.06, 12.17, 9.79], [4.06, 12.17, 12.73], [6.08, 14.19, 12.73], [6.08, 14.2, 15.64], [4.05, 16.22, 15.71], [4.11, 12.15, 18.62], [6.06, 14.28, 18.55], [7.63, 2.71, 34.02], [4.54, 16.22, 34.02], [2.04, 14.86, 33.49], [2.02, 1.34, 33.51], [7.01, 16.22, 32.64], [5.16, 2.7, 32.64], [7.92, 2.7, 31.11], [4.25, 16.21, 31.11], [2.8, 2.69, 31.13], [1.25, 16.22, 31.13], [6.08, 14.87, 31.08], [6.08, 1.35, 31.08], [5.16, 2.7, 29.5], [7.01, 16.22, 29.5], [2.03, 14.86, 28.77], [2.03, 1.34, 28.76], [4.46, 16.21, 28.28], [7.71, 2.71, 28.27], [3.65, 2.71, 26.89], [0.4, 16.21, 26.89], [6.09, 14.86, 26.4], [6.09, 1.35, 26.41], [3.01, 16.22, 25.67], [1.11, 2.69, 25.67], [3.88, 2.72, 24.11], [0.27, 16.21, 24.09], [6.85, 2.54, 24.02], [5.45, 16.22, 23.92], [2.07, 14.86, 24.1], [2.07, 1.35, 24.1], [1.11, 2.72, 22.54], [3.0, 16.22, 22.57], [6.16, 14.81, 21.26], [6.16, 1.4, 21.26], [0.55, 16.22, 21.3], [3.63, 2.63, 21.32], [7.63, 8.12, 34.02], [4.54, 5.41, 34.02], [2.04, 4.05, 33.49], [2.02, 6.75, 33.51], [7.01, 5.41, 32.64], [5.16, 8.11, 32.64], [7.92, 8.11, 31.11], [4.25, 5.4, 31.11], [2.8, 8.09, 31.13], [1.25, 5.41, 31.13], [6.08, 4.05, 31.08], [6.08, 6.76, 31.08], [5.16, 8.11, 29.5], [7.01, 5.4, 29.5], [2.03, 4.05, 28.77], [2.03, 6.75, 28.76], [4.46, 5.39, 28.28], [7.71, 8.11, 28.27], [3.65, 8.11, 26.89], [0.4, 5.39, 26.89], [6.09, 4.05, 26.4], [6.09, 6.75, 26.41], [2.95, 5.41, 25.67], [1.06, 8.1, 25.67], [3.79, 8.11, 24.09], [0.18, 5.38, 24.11], [6.73, 8.1, 23.92], [5.32, 5.56, 24.02], [2.03, 4.05, 24.11], [1.99, 6.75, 24.1], [1.06, 8.11, 22.57], [2.96, 5.38, 22.54], [6.09, 4.05, 21.86], [6.01, 6.69, 21.26], [0.43, 5.47, 21.32], [3.51, 8.1, 21.3], [7.63, 13.53, 34.02], [4.54, 10.82, 34.02], [2.04, 9.45, 33.49], [2.02, 12.16, 33.51], [7.01, 10.82, 32.64], [5.16, 13.52, 32.64], [7.92, 13.52, 31.11], [4.25, 10.81, 31.11], [2.8, 13.5, 31.13], [1.25, 10.81, 31.13], [6.08, 9.46, 31.08], [6.08, 12.16, 31.08], [5.16, 13.51, 29.5], [7.01, 10.81, 29.5], [2.03, 9.46, 28.77], [2.03, 12.16, 28.76], [4.46, 10.8, 28.28], [7.71, 13.52, 28.27], [3.65, 13.52, 26.89], [0.4, 10.8, 26.89], [6.09, 9.46, 26.4], [6.09, 12.16, 26.41], [2.95, 10.8, 25.67], [1.11, 13.52, 25.67], [3.88, 13.49, 24.11], [0.18, 10.83, 24.11], [6.85, 13.66, 24.02], [5.32, 10.67, 24.02], [1.99, 9.46, 24.1], [2.03, 12.16, 24.11], [1.11, 13.49, 22.54], [2.96, 10.83, 22.54], [6.01, 9.52, 21.26], [6.09, 12.16, 21.85], [0.43, 10.74, 21.32], [3.63, 13.59, 21.32]], "largest_force_eV_per_A": 0.051}, "run_times": ["structure search with the learned potential PET-MAD and D3 (188 atoms): 244 s on 16 vCPUs (AMD EPYC).", "r²SCAN+rVV10 relaxation of a slab in our DFT code, 3 runs (80 to 188 atoms): 171 to 1,115 s each on 16 vCPUs (Intel Xeon).", "r²SCAN+rVV10 single point of a slab in our DFT code, 3 runs (80 to 188 atoms): 63 to 1,219 s each on 16 vCPUs (Intel Xeon)."]}